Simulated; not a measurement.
{"formula": "Ti3W3B4", "space_group": "Amm2", "property": "electric field gradients and quadrupole couplings", "method": {"name": "r²SCAN", "program": "dft", "known_error": "In our tests on 74 crystals, 83 quadrupole couplings of various elements lay typically 10% from the measured ones, and within 25% four times in five, though small ones can be far off."}, "notes": ["The gradients are for atoms at rest. Vzz is the tensor's principal value of largest size. A coupling is the size of eQVzz/h, for the isotope's tabulated quadrupole moment Q (Stone, IAEA, INDC(NDS)-0833, 2021). A site's number counts its element's sites in the structure's order.", "Spin–orbit coupling is left out, which can move the gradients at and beside W. In our tests it moved some heavy elements' by next to nothing, and Bi's in Bi₂Se₃ by over half.", "We haven't compared a gradient at W1 and W2 with measurement, so the known error doesn't cover it."], "caution": "Some of these results are doubtful; see the notes after them.", "structure": {"cell": {"a": 3.157, "b": 8.402, "c": 8.518}, "sites": [["Ti", "2a", 0, 0, 0], ["Ti", "4e", 0.5, 0.248, 0.0756], ["W", "2a", 0, 0, 0.647], ["W", "4d", 0, 0.1765, 0.3266], ["B", "2b", 0.5, 0, 0.2171], ["B", "2b", 0.5, 0, 0.437], ["B", "4e", 0.5, 0.1095, 0.824]], "relaxed_in": "r²SCAN", "starting_structure": "a calculated one from the Alexandria database"}, "values": {"sites": {"Ti1": {"Vzz_1e21_V_per_m2": -1.22, "asymmetry": 0.24, "isotope": "49Ti", "quadrupole_coupling_size_MHz": 7.27, "highest_NQR_line_MHz": 1.55}, "Ti2": {"Vzz_1e21_V_per_m2": 1.49, "asymmetry": 0.34, "isotope": "49Ti", "quadrupole_coupling_size_MHz": 8.89, "highest_NQR_line_MHz": 1.88}, "W1": {"Vzz_1e21_V_per_m2": 5.63, "asymmetry": 0.26}, "W2": {"Vzz_1e21_V_per_m2": -7.58, "asymmetry": 0.6}, "B1": {"Vzz_1e21_V_per_m2": -0.14, "asymmetry": 0.62, "Vzz_axis": "along b", "isotope": "11B", "quadrupole_coupling_size_MHz": 0.133, "highest_NQR_line_MHz": 0.071}, "B2": {"Vzz_1e21_V_per_m2": -0.14, "asymmetry": 0.95, "Vzz_axis": "along b", "isotope": "11B", "quadrupole_coupling_size_MHz": 0.142, "highest_NQR_line_MHz": 0.081}, "B3": {"Vzz_1e21_V_per_m2": -0.15, "asymmetry": 0.51, "Vzz_axis": "along c", "isotope": "11B", "quadrupole_coupling_size_MHz": 0.148, "highest_NQR_line_MHz": 0.077}}}, "ground_state": {"method": "r²SCAN", "program": "dft", "energy_above_hull_meV_per_atom": 48, "magnetic_order": "none"}, "notes_on_the_results": {"notes": ["By Löwdin's projections, B1's p orbital along the axis of Vzz holds 0.95 electrons, and the two across it 0.91 each on average; B2's p orbital along the axis of Vzz holds 0.95 electrons, and the two across it 0.90 each on average; B3's p orbital along the axis of Vzz holds 0.96 electrons, and the two across it 0.91 each on average. These counts move charge from anions to cations, so they compare only between sites with like neighbours, and to about 0.03 electron. In our tests an imbalance of under 0.2 electron followed the gradient poorly.", "At Ti1, Ti2, W1 and W2, a coarser mesh of k-points may change the gradient by up to a quarter, or by 0.04 × 10²¹ V/m² where it is small.", "Where the asymmetry is near 1, Vzz's sign and axis say little."]}, "run_times": {"this_property": ["r²SCAN single point with electric field gradients, 2 runs (10 atoms): 14 s (1,620 k-points) and 36 s (3,528 k-points) on 16 vCPUs (AMD EPYC).", "r²SCAN single point (10 atoms, 800 k-points): 42 s on 4 vCPUs (AMD EPYC).", "Together these used 16 vCPU-minutes."]}}